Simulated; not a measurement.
{"formula": "InGa3Sb4", "space_group": "P-43m", "property": "pair of antisites", "of": {"defect": "Ga and In on each other's sites", "charge": 0}, "method": {"name": "r²SCAN+rVV10 supercell, relaxed in a fixed cell", "program": "dft", "known_error": "It wasn't checked against measurement; in seven tests a larger cell changed it by up to 0.34 eV, and may change it by more where the two atoms aren't neighbours or leave their sites."}, "notes": ["Two nearby atoms of unlike elements, from among Ga, In and Sb, were exchanged in a supercell of 64 atoms that repeats every 12.4 Å, and all atoms were relaxed in the fixed cell.", "Only the neutral defect was calculated, though in a crystal with a gap a charged one may cost less.", "The values leave out spin–orbit coupling.", "The remaining notes are on the crystal's structure and ground state.", "With spin–orbit coupling a gap in r²SCAN+rVV10 is usually too narrow, so it needn't be nearer the real one than the gap without."], "caution": "Some of these results are doubtful; see the notes after them.", "structure": {"cell": {"a": 6.211}, "sites": [["In", "1a", 0, 0, 0], ["Ga", "3c", 0, 0.5, 0.5], ["Sb", "4e", 0.2583, 0.2583, 0.2583]], "relaxed_in": "r²SCAN+rVV10", "starting_structure": "an ordered model of a disordered alloy, made by putting other elements into a structure from the Materials Project or the Crystallography Open Database and relaxing it with the learned potential PET-OMat"}, "values": {"energy_to_exchange_two_nearby_atoms_eV": -0.1}, "ground_state": {"method": "r²SCAN+rVV10", "program": "dft", "energy_above_hull_meV_per_atom": 14, "magnetic_order": "none"}, "notes_on_the_results": {"notes": ["The cheapest pair is Ga–In (4.39 Å), whose exchange takes −0.10 eV. Since that is below zero, the crystal is lower with some atoms exchanged than in this order.", "The mean distance to the atoms that were nearest to each site goes from 2.66 to 2.80 Å with In on Ga's site (4 Sb) and from 2.78 to 2.65 Å with Ga on In's site (4 Sb).", "The crystal's gap in r²SCAN+rVV10 is 0.19 eV, and the swap leaves no level deep in it, and no free electrons or holes.", "A learned potential (PET-OMat) gave DFT its first guess, and found no other low minimum by pushing the atoms around this pair, leaving aside any in which it goes back. Further pairs were relaxed only with that potential, which puts Ga–Sb (2.66 Å) and In–Sb (2.78 Å) higher, though it can misrank them.", "The remaining notes are on the crystal's structure and ground state.", "In r²SCAN+rVV10, a gap as narrow as this crystal's is often half the real one, or less."]}, "run_times": {"this_property": ["The learned potential PET-OMat, relaxations of a supercell with an antisite pair (64 atoms, 3 defect positions): 28 s on 16 vCPUs (AMD EPYC).", "r²SCAN+rVV10 relaxation in a fixed cell, 2 runs (64 atoms, 2×2×2 k-mesh, 4 steps): 45 to 54 s each on 16 vCPUs (AMD EPYC).", "r²SCAN+rVV10 single point, 3 runs (64 atoms): from 67 s to 99 s (both of those: 2×2×2 k-mesh, spin-polarised) on 16 vCPUs (AMD EPYC), summing to 4.3 min.", "r²SCAN+rVV10 single point, 2 runs (8 atoms): 12 s (4×4×4 k-mesh) and 13 s (6×6×6 k-mesh) on 4 vCPUs (AMD EPYC).", "Together these used 1.7 vCPU-hours.", "Its runs, timed or not, include those on the perfect crystal."]}}